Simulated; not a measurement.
{"formula": "HgIn2Te4", "space_group": "I-42m", "property": "relaxed structure and ground state", "method": {"name": "rev-vdW-DF2", "program": "VASP 6.6.1", "in_general": "The crystal is relaxed with density functional theory in VASP, a plane-wave PAW code, using rev-vdW-DF2, a nonlocal van der Waals functional, with spin. DFT starts from a learned potential's guess (PET-MAD or PET-OMat) where that lies near the starting structure, and from the starting structure too where the guess goes far. A few collinear magnetic orders are tried wherever a moment survives, and the relaxation keeps the starting symmetry unless such an order lowers it. All this is at 0 K, for perfectly ordered crystals, without zero-point energy, spin–orbit coupling or a Hubbard U. VASP gives the energies, forces and stresses, and our own optimiser moves the atoms and the cell, with the stress corrected for the finite cutoff.", "caveats": ["Spin–orbit coupling, which is left out, may narrow or close this gap. In our tests on 257 tellurides, pooled over methods from PBE and r²SCAN to hybrids and G₀W₀, it took 0.2 eV off the gap in the median, and up to 0.6.", "Two orderings of Hg and In have been reported. This is the one in I-42m, and the one in I-4 is calculated apart."]}, "values": {"volume_Å3_per_atom": 35.37, "density_g_per_cm3": 6.31, "formation_energy_eV_per_atom": -0.245, "band_gap_eV": 0.3, "least_direct_gap_eV": 0.3, "magnetic_order": "none"}, "structure": {"cell": {"a": 6.247, "c": 12.688}, "sites": [["Hg", "2a", 0, 0, 0], ["In", "4d", 0, 0.5, 0.25], ["Te", "8i", 0.2835, 0.2835, 0.1112]], "relaxed_in": "rev-vdW-DF2", "starting_structure": "a guess, made by ordering Hg and In as in a defect stannite, in the cell of an entry of the Crystallography Open Database", "before_relaxation": {"space_group": "I-42m", "cell": {"a": 6.186, "c": 12.37}, "sites": [["Hg", "2a", 0, 0, 0], ["In", "4d", 0, 0.5, 0.25], ["Te", "8i", 0.273, 0.273, 0.113]]}}, "notes_on_the_results": {"notes": ["Relaxed HgIn₂Te₄: space group I-42m, 7 atoms in the primitive cell, 35.37 Å³ per atom, 6.31 g/cm³", "Neighbours: Hg has 4 Te at 2.87 Å [HgTe₄ tetrahedron, angles 104 to 121°]. In has 4 Te at 2.84 Å [InTe₄ tetrahedron, angles 103 to 113°]. Te has 2 In at 2.84 Å and 1 Hg at 2.87 Å.", "Formation energy: −0.245 eV per atom, from β-Hg (space group I4/mmm; rev-vdW-DF2 puts this form 18 meV per atom lower than α-Hg), tetragonal In (space group I4/mmm) and trigonal Te (space group P3_121).", "Magnetism: no moments survive from a start with parallel spins.", "Band gap (rev-vdW-DF2): 0.30 eV, direct, at Γ. Spin–orbit coupling, which is left out, may narrow or close this gap. In our tests on 257 tellurides, pooled over methods from PBE and r²SCAN to hybrids and G₀W₀, it took 0.2 eV off the gap in the median, and up to 0.6."]}, "run_times": {"this_calculation": ["The learned potential PET-MAD, first guess at the structure, which DFT may not use (7 atoms): 16 s on 4 vCPUs (AMD EPYC).", "VASP, rev-vdW-DF2 single point, 2 runs (7 atoms): 28 s (16 k-points, spin-polarised, light settings) and 66 s (128 k-points) on 16 vCPUs (AMD EPYC).", "The learned potential PET-OMat, finite-difference Hessian to precondition DFT's relaxation, 2 runs (7 atoms): 9 to 12 s each on 4 vCPUs (AMD EPYC).", "VASP, rev-vdW-DF2 relaxation, 2 runs (7 atoms): 84 s (75 k-points, 3 steps) and 2.0 min (36 k-points, 4 steps) on 16 vCPUs (AMD EPYC).", "VASP, rev-vdW-DF2 single point with band energies (7 atoms, 75 k-points, bands at 96 k-points): 98 s on 16 vCPUs (AMD EPYC).", "Together these used 1.8 vCPU-hours."]}}